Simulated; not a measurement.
{"material": "K on AlAs(110)", "family": "semiconductors under one contact", "design": {"semiconductor": "AlAs", "face": "(110)", "contact": "K"}, "name": "K on AlAs(110)", "semiconductor": "AlAs", "semiconductor_face": "(110)", "contact": "K", "contact_structure": "bcc", "contact_space_group": "Im-3m", "spin": "none, so any magnetic order is left out", "terminating_element": null, "segregated_element": null, "method": "Periodic cells of alternating semiconductor and contact, each with two interfaces and its own orientation of the contact, which takes the strain. The learned potential PET-MAD chose each cell's endings and arrangement. Our DFT code then relaxed all but the semiconductor's middle in r²SCAN (PAW, 480 eV). A barrier joins r²SCAN's Fermi level to the bulk's HSE06 band edges through the electrostatic potential in that middle, with spin–orbit coupling in the valence edge. It and the interface energy are means of the cell's two interfaces. The interface energy is against the bulk semiconductor and the strained contact, whose strain energy is the learned potential's, at the chemical potentials given, which are in the middle of any range that is left free, and against the pure element for any added atoms. That with no reservoir has each cell at the potentials that favour it least, of those that the two crystals allow. A relaxation has settled once its forces are under 0.12 eV/Å and the next step promises under 0.03 eV, or once they are under 0.35 eV/Å and two steps have gained under 0.03 eV.", "check_against_measurements": {"summary": "The calculated electron barriers were compared with 84 published values, for cleanly laid metals and a few silicides on 16 semiconductors, and their difference between two semiconductors under one contact was 0.42 eV off (root mean square), or 0.38 eV without two partly finished cases. Diamond, SiC, GaN and ZnO were then set aside, as their barriers had been 0.6 to 1.2 eV off in separate checks of changing the contact, and on the other eleven it was 0.30 eV off, against 0.58 eV for predicting none, with barriers that were 0.16 eV too low on average, and nearly 0.4 eV on ZnS, ZnTe and CdTe. The difference between two contacts on one III–V crystal was worse than predicting none, and so was that between two nitrides or other such compounds on Si or Ge. On Ge, counting a later comparison, six of the seven contacts that were calculated under 0.35 eV measure 0.49 to 0.60. The ordered alloys, InAs, GaSb, AlSb, AlP, BP, BAs, BeTe, CdSe, the polar faces of CdS, compound contacts on any of these but Si and Ge, hole barriers, interface energies and the effect of changing the face are unchecked.", "properties": {"electron barrier": {"bar": "missed, with an error in a change of 0.42 eV, against a bar of 0.40 and 1.50 for predicting no change, once two partly finished cases are counted", "least_change_taken_as_resolved": "0.45 eV"}}, "failed": {"a barrier's change between two contacts on one III–V crystal": "an error in a change of 0.22 eV, against a bar of 0.40 and 0.17 for predicting no change", "a barrier's change between two nitrides or other such compounds on Si or Ge": "an error in a change of 0.36 eV, against a bar of 0.40 and 0.26 for predicting no change"}}, "notes": ["arsenic's chemical potential is against its layers as r²SCAN relaxed them, which lie much further apart than in grey arsenic", "every interface is clean and at 0 K; the search lets the outer 3 to 4 Å of each crystal mix, which for a reactive metal can take up most or all of the contact, as that may be only 11 Å thick", "the search is short and can miss the lowest arrangement, and the barriers have no image lowering or band bending", "the k-mesh is shifted to leave out the zone's centre, so states at a band's very edge aren't sampled; a negative barrier means that the Fermi level lies in the band, and its size is rough", "VASP supplied the band edges' small steps from the k-mesh to the true extrema, and the spin–orbit shift"], "caution": "Some of these results are doubtful; see the notes after them.", "electron_barrier_eV": 0.7, "hole_barrier_eV": 1.3, "hse06_band_gap_eV": 1.99, "interface_energy_J_per_m2": 0.03, "interface_energy_with_no_reservoir_J_per_m2": 0.25, "values_are": "means over the cells", "cells_without_a_result": 0, "barrier_standard_error_eV": 0.24, "barrier_standard_error_is": "from the difference between a cell's two interfaces", "chemical_potentials_against_the_elements_eV": {"Al": -0.63, "As": -0.63, "K": 0.0}, "cells": [{"contact_face": "(110)", "contact_strains_percent": [6.3, 6.3], "area_angstrom2": 45.6, "formula": "Al25As28K12", "electron_barrier_eV": 0.98, "hole_barrier_eV": 1.01, "interface_energy_J_per_m2": -0.06, "rough_electron_barriers_at_the_semiconductors_upper_and_lower_faces_from_the_field_in_its_middle_eV": [1.68, 0.28], "k_mesh": [6, 4, 1], "largest_force_eV_per_angstrom": 0.036, "relaxation_settled": true, "thickest_mixed_layer_angstrom": 2.9, "contact_atoms": 12, "contact_atoms_over_3.6_angstrom_from_the_semiconductors": 0, "structure_from_the_learned_potential": {"lattice_angstrom": [[0.0, 5.676, 0.0], [-8.028, 0.0, 0.0], [3.322, -0.775, 38.852]], "species": ["As", "As", "K", "K", "K", "Al", "As", "As", "Al", "As", "Al", "As", "Al", "Al", "Al", "As", "As", "Al", "As", "Al", "As", "Al", "As", "Al", "As", "Al", "As", "Al", "As", "Al", "As", "Al", "As", "Al", "As", "Al", "As", "Al", "As", "Al", "As", "Al", "As", "Al", "As", "As", "As", "Al", "Al", "Al", "Al", "As", "As", "K", "Al", "As", "K", "K", "As", "K", "K", "K", "K", "K", "K"], "cartesian_positions_angstrom": [[-4.195, 1.67, -16.198], [-6.167, 2.774, -14.862], [-2.706, 4.306, -15.195], [-5.928, 5.701, -13.901], [-2.012, 1.254, -13.295], [-6.0, 2.993, -12.282], [-0.098, 4.347, -12.207], [-3.887, 4.333, -12.09], [-1.961, 3.44, -11.029], [-6.014, 1.5, -10.225], [-7.943, 5.675, -10.1], [-1.986, 1.343, -9.898], [-4.073, 5.688, -10.05], [-6.02, 2.807, -8.071], [-1.998, 2.872, -7.948], [-7.996, 4.272, -8.066], [-4.034, 4.264, -8.044], [-4.014, 0.0, -6.021], [-6.021, 1.419, -6.021], [0.0, 0.0, -6.021], [-2.007, 1.419, -6.021], [-2.007, 2.838, -4.014], [-4.014, 4.257, -4.014], [-6.021, 2.838, -4.014], [0.0, 4.257, -4.014], [0.0, 0.0, -2.007], [-2.007, 1.419, -2.007], [-4.014, 0.0, -2.007], [-6.021, 1.419, -2.007], [-6.021, 2.838, 0.0], [0.0, 4.257, 0.0], [-2.007, 2.838, 0.0], [-4.014, 4.257, 0.0], [-4.014, 0.0, 2.007], [-6.021, 1.419, 2.007], [0.0, 0.0, 2.007], [-2.007, 1.419, 2.007], [-2.007, 2.838, 4.014], [-4.014, 4.257, 4.014], [-6.021, 2.838, 4.014], [0.0, 4.257, 4.014], [0.0, 0.0, 6.021], [-2.007, 1.419, 6.021], [-4.014, 0.0, 6.021], [-6.021, 1.419, 6.021], [-4.008, 4.225, 7.953], [0.005, 4.312, 8.123], [-6.035, 2.89, 7.991], [-1.99, 2.754, 8.086], [-4.358, 5.645, 9.919], [-7.903, 5.874, 10.142], [-5.994, 1.798, 10.162], [-2.125, 1.243, 10.044], [-2.211, 3.973, 11.276], [-5.425, 3.918, 11.896], [-7.545, 4.956, 12.462], [-3.582, 0.803, 12.884], [-0.333, 2.092, 12.894], [-4.27, 3.496, 14.158], [-1.412, 4.308, 15.5], [-5.922, 0.551, 15.014], [-0.497, 1.0, 19.247], [-4.807, 3.416, 17.549], [-2.192, 3.758, 21.39], [-5.051, 0.906, 21.695]]}, "structure_relaxed_in_r2scan": {"lattice_angstrom": [[0.0, 5.676, 0.0], [-8.028, 0.0, 0.0], [3.335, -0.777, 38.879]], "species": ["As", "As", "K", "K", "K", "Al", "As", "As", "Al", "As", "Al", "As", "Al", "Al", "Al", "As", "As", "Al", "As", "Al", "As", "Al", "As", "Al", "As", "Al", "As", "Al", "As", "Al", "As", "Al", "As", "Al", "As", "Al", "As", "Al", "As", "Al", "As", "Al", "As", "Al", "As", "As", "As", "Al", "Al", "Al", "Al", "As", "As", "K", "Al", "As", "K", "K", "As", "K", "K", "K", "K", "K", "K"], "cartesian_positions_angstrom": [[-4.207, 1.657, -16.174], [-6.169, 2.777, -14.837], [-2.718, 4.314, -15.233], [-5.943, 5.698, -13.928], [-1.964, 1.262, -13.333], [-6.008, 2.984, -12.277], [-0.09, 4.34, -12.192], [-3.904, 4.326, -12.097], [-1.971, 3.454, -11.046], [-6.015, 1.488, -10.21], [-7.953, 5.661, -10.1], [-1.989, 1.348, -9.922], [-4.066, 5.678, -10.061], [-6.018, 2.806, -8.072], [-1.998, 2.866, -7.964], [-7.998, 4.271, -8.055], [-4.033, 4.267, -8.041], [-4.014, 0.0, -6.021], [-6.021, 1.419, -6.021], [0.0, 0.0, -6.021], [-2.007, 1.419, -6.021], [-2.007, 2.838, -4.014], [-4.014, 4.257, -4.014], [-6.021, 2.838, -4.014], [0.0, 4.257, -4.014], [0.0, 0.0, -2.007], [-2.007, 1.419, -2.007], [-4.014, 0.0, -2.007], [-6.021, 1.419, -2.007], [-6.021, 2.838, 0.0], [0.0, 4.257, 0.0], [-2.007, 2.838, 0.0], [-4.014, 4.257, 0.0], [-4.014, 0.0, 2.007], [-6.021, 1.419, 2.007], [0.0, 0.0, 2.007], [-2.007, 1.419, 2.007], [-2.007, 2.838, 4.014], [-4.014, 4.257, 4.014], [-6.021, 2.838, 4.014], [0.0, 4.257, 4.014], [0.0, 0.0, 6.021], [-2.007, 1.419, 6.021], [-4.014, 0.0, 6.021], [-6.021, 1.419, 6.021], [-4.007, 4.225, 7.947], [-0.005, 4.31, 8.111], [-6.036, 2.892, 7.998], [-1.995, 2.75, 8.093], [-4.364, 5.654, 9.903], [-7.892, 5.868, 10.13], [-5.994, 1.801, 10.165], [-2.116, 1.245, 10.05], [-2.209, 3.978, 11.318], [-5.418, 3.931, 11.863], [-7.518, 4.957, 12.447], [-3.627, 0.825, 12.873], [-0.304, 2.082, 12.856], [-4.319, 3.513, 14.182], [-1.421, 4.325, 15.449], [-5.958, 0.549, 15.049], [-0.462, 0.995, 19.31], [-4.742, 3.398, 17.503], [-2.179, 3.734, 21.374], [-5.013, 0.93, 21.679]]}}, {"contact_face": "(100)", "contact_strains_percent": [6.3, 0.2], "area_angstrom2": 91.1, "formula": "Al53As57K19", "electron_barrier_eV": 0.59, "hole_barrier_eV": 1.4, "interface_energy_J_per_m2": 0.06, "k_mesh": [4, 2, 1], "largest_force_eV_per_angstrom": 0.113, "relaxation_settled": true, "thickest_mixed_layer_angstrom": 3.3, "contact_atoms": 19, "contact_atoms_over_3.6_angstrom_from_the_semiconductors": 4, "structure_from_the_learned_potential": {"lattice_angstrom": [[-8.028, 0.0, 0.0], [-4.014, -11.353, 0.0], [2.238, 4.418, 39.65]], "species": ["K", "K", "As", "K", "As", "K", "K", "K", "Al", "Al", "As", "As", "As", "Al", "K", "As", "As", "Al", "As", "As", "Al", "Al", "Al", "Al", "Al", "Al", "Al", "As", "As", "As", "As", "Al", "As", "Al", "As", "Al", "As", "Al", "As", "Al", "As", "Al", "As", "Al", "As", "Al", "As", "Al", "As", "Al", "As", "Al", "As", "Al", "As", "Al", "As", "Al", "As", "Al", "As", "Al", "As", "Al", "As", "Al", "As", "Al", "As", "Al", "As", "Al", "As", "Al", "As", "Al", "As", "Al", "As", "Al", "As", "Al", "As", "Al", "As", "Al", "As", "As", "As", "As", "As", "Al", "Al", "Al", "Al", "Al", "Al", "Al", "As", "As", "Al", "As", "As", "As", "Al", "Al", "As", "As", "As", "Al", "Al", "Al", "Al", "K", "As", "As", "As", "As", "K", "K", "K", "K", "K", "K", "K", "K", "K", "K", "K"], "cartesian_positions_angstrom": [[-5.928, -1.068, -15.189], [-6.972, -7.474, -15.398], [-9.518, -9.252, -14.614], [-2.185, -5.749, -14.507], [-3.47, -2.807, -14.046], [-4.443, -9.755, -13.941], [-6.197, -4.366, -13.153], [-7.345, -10.943, -12.909], [-1.88, -2.77, -12.284], [-9.865, -8.422, -12.322], [-8.118, -1.202, -12.461], [-3.989, -7.015, -12.212], [-8.015, -6.831, -12.138], [-6.031, -7.871, -11.364], [-5.128, -1.757, -11.288], [-2.052, -4.154, -10.18], [-10.084, -9.894, -10.222], [-8.033, -0.149, -10.244], [-5.953, -9.888, -10.003], [-6.042, -4.302, -10.006], [-4.03, -5.651, -10.084], [-8.062, -5.602, -9.997], [-8.067, -10.764, -9.247], [-1.951, -2.852, -8.07], [-10.058, -8.527, -8.046], [-6.077, -2.92, -8.037], [-5.98, -8.426, -7.944], [-8.059, -7.105, -8.047], [-3.966, -7.06, -8.056], [-8.011, -1.388, -8.1], [-4.023, -1.466, -8.015], [-8.028, -5.676, -6.021], [-10.034, -9.934, -6.021], [-4.014, -5.676, -6.021], [-6.021, -9.934, -6.021], [-4.014, 0.0, -6.021], [-6.021, -4.257, -6.021], [0.0, 0.0, -6.021], [-2.007, -4.257, -6.021], [-6.021, -2.838, -4.014], [-8.028, -7.095, -4.014], [-2.007, -2.838, -4.014], [-4.014, -7.095, -4.014], [-6.021, -8.514, -4.014], [-4.014, -1.419, -4.014], [-10.034, -8.514, -4.014], [-8.028, -1.419, -4.014], [-4.014, 0.0, -2.007], [-6.021, -4.257, -2.007], [0.0, 0.0, -2.007], [-2.007, -4.257, -2.007], [-4.014, -5.676, -2.007], [-6.021, -9.934, -2.007], [-8.028, -5.676, -2.007], [-10.034, -9.934, -2.007], [-6.021, -8.514, 0.0], [-4.014, -1.419, 0.0], [-10.034, -8.514, 0.0], [-8.028, -1.419, 0.0], [-2.007, -2.838, 0.0], [-4.014, -7.095, 0.0], [-6.021, -2.838, 0.0], [-8.028, -7.095, 0.0], [-4.014, -5.676, 2.007], [-6.021, -9.934, 2.007], [-8.028, -5.676, 2.007], [-10.034, -9.934, 2.007], [0.0, 0.0, 2.007], [-2.007, -4.257, 2.007], [-4.014, 0.0, 2.007], [-6.021, -4.257, 2.007], [-2.007, -2.838, 4.014], [-4.014, -7.095, 4.014], [-6.021, -2.838, 4.014], [-8.028, -7.095, 4.014], [-10.034, -8.514, 4.014], [-8.028, -1.419, 4.014], [-6.021, -8.514, 4.014], [-4.014, -1.419, 4.014], [0.0, 0.0, 6.021], [-2.007, -4.257, 6.021], [-4.014, 0.0, 6.021], [-6.021, -4.257, 6.021], [-8.028, -5.676, 6.021], [-10.034, -9.934, 6.021], [-4.014, -5.676, 6.021], [-6.021, -9.934, 6.021], [-8.028, -1.501, 7.967], [-4.015, -1.494, 7.983], [-8.03, -7.033, 8.03], [-4.016, -7.076, 8.062], [-6.052, -8.473, 8.001], [-10.009, -8.473, 8.001], [-2.023, -2.907, 8.084], [-6.007, -2.908, 8.088], [-8.034, 0.077, 9.788], [-4.019, -0.097, 9.947], [-8.028, -5.623, 10.042], [-6.086, -9.966, 9.962], [-9.979, -9.968, 9.958], [-4.017, -5.762, 10.145], [-2.022, -4.219, 10.221], [-6.011, -4.214, 10.232], [-8.045, -1.032, 11.915], [-6.218, -8.471, 11.917], [-9.839, -8.478, 11.914], [-8.031, -6.92, 12.048], [-4.026, -1.471, 12.104], [-4.012, -7.398, 12.133], [-6.264, -2.653, 12.254], [-1.8, -2.658, 12.234], [-4.013, -10.104, 12.908], [-8.009, -10.75, 13.328], [-4.043, -4.74, 13.556], [-9.963, -9.7, 14.232], [-6.075, -9.671, 14.244], [-6.799, -3.565, 14.544], [-9.319, -3.559, 14.524], [-8.001, -6.784, 15.05], [-8.063, -0.696, 15.455], [-4.078, -1.835, 15.743], [-3.935, -7.832, 15.976], [-8.199, -3.838, 17.582], [-6.322, -0.388, 19.985], [-7.838, -7.983, 19.528], [-4.122, -4.962, 19.852], [-8.288, -4.319, 22.041], [-2.281, -0.161, 21.833], [-3.512, -8.48, 23.228]]}, "structure_relaxed_in_r2scan": {"lattice_angstrom": [[-8.028, 0.0, 0.0], [-4.014, -11.353, 0.0], [2.299, 4.436, 39.761]], "species": ["K", "K", "As", "K", "As", "K", "K", "K", "Al", "Al", "As", "As", "As", "Al", "K", "As", "As", "Al", "As", "As", "Al", "Al", "Al", "Al", "Al", "Al", "Al", "As", "As", "As", "As", "Al", "As", "Al", "As", "Al", "As", "Al", "As", "Al", "As", "Al", "As", "Al", "As", "Al", "As", "Al", "As", "Al", "As", "Al", "As", "Al", "As", "Al", "As", "Al", "As", "Al", "As", "Al", "As", "Al", "As", "Al", "As", "Al", "As", "Al", "As", "Al", "As", "Al", "As", "Al", "As", "Al", "As", "Al", "As", "Al", "As", "Al", "As", "Al", "As", "As", "As", "As", "As", "Al", "Al", "Al", "Al", "Al", "Al", "Al", "As", "As", "Al", "As", "As", "As", "Al", "Al", "As", "As", "As", "Al", "Al", "Al", "Al", "K", "As", "As", "As", "As", "K", "K", "K", "K", "K", "K", "K", "K", "K", "K", "K"], "cartesian_positions_angstrom": [[-5.936, -1.071, -15.226], [-7.014, -7.47, -15.452], [-9.535, -9.246, -14.557], [-2.23, -5.738, -14.549], [-3.435, -2.759, -14.024], [-4.468, -9.751, -14.013], [-6.151, -4.395, -13.188], [-7.331, -10.928, -12.901], [-1.868, -2.762, -12.271], [-9.9, -8.425, -12.304], [-8.116, -1.194, -12.401], [-3.988, -6.998, -12.182], [-8.032, -6.839, -12.131], [-6.032, -7.875, -11.358], [-5.104, -1.692, -11.264], [-2.052, -4.154, -10.16], [-10.096, -9.886, -10.212], [-8.039, -0.119, -10.229], [-5.971, -9.903, -10.04], [-6.035, -4.287, -10.003], [-4.029, -5.654, -10.073], [-8.056, -5.591, -10.01], [-8.072, -10.668, -9.135], [-1.97, -2.84, -8.072], [-10.042, -8.549, -8.07], [-6.07, -2.9, -8.039], [-6.004, -8.452, -7.989], [-8.064, -7.091, -8.041], [-3.97, -7.072, -8.037], [-8.018, -1.384, -8.082], [-4.027, -1.461, -7.995], [-8.028, -5.676, -6.021], [-10.034, -9.934, -6.021], [-4.014, -5.676, -6.021], [-6.021, -9.934, -6.021], [-4.014, 0.0, -6.021], [-6.021, -4.257, -6.021], [0.0, 0.0, -6.021], [-2.007, -4.257, -6.021], [-6.021, -2.838, -4.014], [-8.028, -7.095, -4.014], [-2.007, -2.838, -4.014], [-4.014, -7.095, -4.014], [-6.021, -8.514, -4.014], [-4.014, -1.419, -4.014], [-10.034, -8.514, -4.014], [-8.028, -1.419, -4.014], [-4.014, 0.0, -2.007], [-6.021, -4.257, -2.007], [0.0, 0.0, -2.007], [-2.007, -4.257, -2.007], [-4.014, -5.676, -2.007], [-6.021, -9.934, -2.007], [-8.028, -5.676, -2.007], [-10.034, -9.934, -2.007], [-6.021, -8.514, 0.0], [-4.014, -1.419, 0.0], [-10.034, -8.514, 0.0], [-8.028, -1.419, 0.0], [-2.007, -2.838, 0.0], [-4.014, -7.095, 0.0], [-6.021, -2.838, 0.0], [-8.028, -7.095, 0.0], [-4.014, -5.676, 2.007], [-6.021, -9.934, 2.007], [-8.028, -5.676, 2.007], [-10.034, -9.934, 2.007], [0.0, 0.0, 2.007], [-2.007, -4.257, 2.007], [-4.014, 0.0, 2.007], [-6.021, -4.257, 2.007], [-2.007, -2.838, 4.014], [-4.014, -7.095, 4.014], [-6.021, -2.838, 4.014], [-8.028, -7.095, 4.014], [-10.034, -8.514, 4.014], [-8.028, -1.419, 4.014], [-6.021, -8.514, 4.014], [-4.014, -1.419, 4.014], [0.0, 0.0, 6.021], [-2.007, -4.257, 6.021], [-4.014, 0.0, 6.021], [-6.021, -4.257, 6.021], [-8.028, -5.676, 6.021], [-10.034, -9.934, 6.021], [-4.014, -5.676, 6.021], [-6.021, -9.934, 6.021], [-8.028, -1.494, 7.952], [-4.016, -1.478, 7.987], [-8.029, -7.026, 8.03], [-4.016, -7.066, 8.05], [-6.05, -8.473, 8.01], [-10.01, -8.472, 8.01], [-2.022, -2.898, 8.085], [-6.008, -2.9, 8.088], [-8.032, 0.077, 9.787], [-4.02, -0.084, 9.972], [-8.029, -5.621, 10.065], [-6.076, -9.954, 9.966], [-9.988, -9.953, 9.965], [-4.015, -5.724, 10.131], [-2.02, -4.199, 10.201], [-6.012, -4.198, 10.208], [-8.042, -1.084, 11.884], [-6.158, -8.45, 11.938], [-9.895, -8.456, 11.941], [-8.029, -6.954, 12.046], [-4.026, -1.482, 12.092], [-4.012, -7.285, 12.077], [-6.25, -2.676, 12.254], [-1.811, -2.678, 12.242], [-4.008, -10.248, 12.963], [-8.017, -10.776, 13.342], [-4.042, -4.746, 13.714], [-9.978, -9.693, 14.198], [-6.064, -9.676, 14.197], [-6.805, -3.543, 14.507], [-9.308, -3.551, 14.49], [-8.001, -6.745, 15.079], [-8.071, -0.713, 15.627], [-4.072, -1.81, 15.924], [-3.961, -7.873, 16.086], [-8.175, -3.866, 17.579], [-6.32, -0.437, 20.026], [-7.861, -8.053, 19.514], [-4.089, -4.965, 19.867], [-8.191, -4.371, 22.14], [-2.332, -0.196, 21.804], [-3.539, -8.49, 23.148]]}}, {"contact_face": "(100)", "contact_strains_percent": [6.3, 0.2], "area_angstrom2": 91.1, "formula": "Al50As52K20", "electron_barrier_eV": 0.52, "hole_barrier_eV": 1.47, "interface_energy_J_per_m2": 0.09, "rough_electron_barriers_at_the_semiconductors_upper_and_lower_faces_from_the_field_in_its_middle_eV": [0.64, 0.39], "k_mesh": [6, 2, 1], "largest_force_eV_per_angstrom": 0.094, "relaxation_settled": true, "thickest_mixed_layer_angstrom": 1.5, "contact_atoms": 20, "contact_atoms_over_3.6_angstrom_from_the_semiconductors": 6, "structure_from_the_learned_potential": {"lattice_angstrom": [[0.0, 5.676, 0.0], [-16.055, 0.0, 0.0], [5.919, 2.479, 38.88]], "species": ["K", "K", "K", "K", "K", "K", "As", "As", "As", "Al", "Al", "K", "As", "As", "As", "Al", "As", "Al", "Al", "Al", "Al", "Al", "Al", "Al", "As", "As", "As", "As", "Al", "As", "Al", "As", "Al", "As", "Al", "As", "Al", "As", "Al", "As", "Al", "As", "Al", "As", "Al", "As", "Al", "As", "Al", "As", "Al", "As", "Al", "As", "Al", "As", "Al", "As", "Al", "As", "Al", "As", "Al", "As", "Al", "As", "Al", "As", "Al", "As", "Al", "As", "Al", "As", "Al", "As", "Al", "As", "Al", "As", "Al", "As", "Al", "As", "As", "As", "As", "As", "Al", "Al", "Al", "Al", "Al", "Al", "Al", "As", "Al", "As", "As", "As", "Al", "Al", "Al", "As", "As", "As", "Al", "K", "K", "K", "As", "K", "As", "K", "K", "K", "K", "K", "K", "K", "K", "K"], "cartesian_positions_angstrom": [[-4.64, 4.454, -16.046], [-15.483, 4.35, -15.908], [-10.024, 4.52, -14.964], [-13.382, 1.156, -13.511], [-6.995, 1.54, -13.305], [-1.421, 1.671, -13.291], [-16.008, 4.56, -12.421], [-7.962, 4.386, -12.303], [-11.981, 4.343, -12.192], [-9.905, 3.324, -11.473], [-14.135, 3.535, -11.396], [-4.309, 3.819, -11.474], [-5.985, 1.439, -10.161], [-2.061, 1.547, -10.167], [-14.101, 1.488, -10.06], [-0.103, 5.705, -10.173], [-9.953, 1.413, -10.013], [-7.932, 5.6, -10.125], [-12.023, 5.763, -10.085], [-3.996, 0.486, -9.268], [-6.104, 2.779, -8.065], [-1.914, 2.819, -8.049], [-10.04, 2.849, -7.991], [-14.043, 2.868, -7.991], [-16.032, 4.316, -8.103], [-12.039, 4.299, -8.078], [-8.043, 4.268, -8.059], [-4.011, 4.149, -7.982], [-12.041, 0.0, -6.021], [-14.048, 1.419, -6.021], [-8.028, 0.0, -6.021], [-10.034, 1.419, -6.021], [-4.014, 0.0, -6.021], [-6.021, 1.419, -6.021], [0.0, 0.0, -6.021], [-2.007, 1.419, -6.021], [-10.034, 2.838, -4.014], [-12.041, 4.257, -4.014], [-6.021, 2.838, -4.014], [-8.028, 4.257, -4.014], [-2.007, 2.838, -4.014], [-4.014, 4.257, -4.014], [-14.048, 2.838, -4.014], [0.0, 4.257, -4.014], [-8.028, 0.0, -2.007], [-10.034, 1.419, -2.007], [-4.014, 0.0, -2.007], [-6.021, 1.419, -2.007], [0.0, 0.0, -2.007], [-2.007, 1.419, -2.007], [-12.041, 0.0, -2.007], [-14.048, 1.419, -2.007], [-6.021, 2.838, 0.0], [-8.028, 4.257, 0.0], [-2.007, 2.838, 0.0], [-4.014, 4.257, 0.0], [-14.048, 2.838, 0.0], [0.0, 4.257, 0.0], [-10.034, 2.838, 0.0], [-12.041, 4.257, 0.0], [-4.014, 0.0, 2.007], [-6.021, 1.419, 2.007], [0.0, 0.0, 2.007], [-2.007, 1.419, 2.007], [-12.041, 0.0, 2.007], [-14.048, 1.419, 2.007], [-8.028, 0.0, 2.007], [-10.034, 1.419, 2.007], [-2.007, 2.838, 4.014], [-4.014, 4.257, 4.014], [-14.048, 2.838, 4.014], [0.0, 4.257, 4.014], [-10.034, 2.838, 4.014], [-12.041, 4.257, 4.014], [-6.021, 2.838, 4.014], [-8.028, 4.257, 4.014], [0.0, 0.0, 6.021], [-2.007, 1.419, 6.021], [-12.041, 0.0, 6.021], [-14.048, 1.419, 6.021], [-8.028, 0.0, 6.021], [-10.034, 1.419, 6.021], [-4.014, 0.0, 6.021], [-6.021, 1.419, 6.021], [-4.025, 4.21, 7.92], [-8.015, 4.282, 8.066], [-0.042, 4.265, 8.075], [-12.027, 4.271, 8.085], [-14.055, 2.863, 7.986], [-2.042, 2.815, 8.002], [-6.027, 2.811, 8.026], [-10.011, 2.817, 8.109], [-4.043, 5.456, 9.986], [-7.94, 5.72, 10.079], [-0.153, 5.718, 10.08], [-14.106, 1.344, 9.976], [-11.994, 5.648, 10.153], [-2.171, 1.449, 10.071], [-5.879, 1.479, 10.114], [-9.998, 1.439, 10.254], [-14.259, 3.389, 11.216], [-2.637, 3.4, 11.567], [-5.416, 3.546, 11.579], [-7.737, 4.338, 12.064], [-0.268, 4.29, 12.162], [-12.228, 4.211, 12.193], [-9.855, 2.937, 12.304], [-2.729, 0.451, 13.214], [-14.25, 0.848, 13.364], [-6.802, 1.352, 13.35], [-4.038, 3.189, 13.677], [-10.132, 5.597, 13.855], [-9.611, 2.643, 14.821], [-1.198, 3.649, 15.406], [-6.743, 4.111, 15.374], [-12.523, 3.604, 15.716], [-9.439, 1.28, 17.736], [-4.088, 1.337, 17.532], [-15.069, 0.945, 18.261], [-12.039, 4.022, 20.461], [-6.653, 4.098, 20.501], [-1.895, 4.032, 20.608]]}, "structure_relaxed_in_r2scan": {"lattice_angstrom": [[0.0, 5.676, 0.0], [-16.055, 0.0, 0.0], [5.962, 2.456, 39.037]], "species": ["K", "K", "K", "K", "K", "K", "As", "As", "As", "Al", "Al", "K", "As", "As", "As", "Al", "As", "Al", "Al", "Al", "Al", "Al", "Al", "Al", "As", "As", "As", "As", "Al", "As", "Al", "As", "Al", "As", "Al", "As", "Al", "As", "Al", "As", "Al", "As", "Al", "As", "Al", "As", "Al", "As", "Al", "As", "Al", "As", "Al", "As", "Al", "As", "Al", "As", "Al", "As", "Al", "As", "Al", "As", "Al", "As", "Al", "As", "Al", "As", "Al", "As", "Al", "As", "Al", "As", "Al", "As", "Al", "As", "Al", "As", "Al", "As", "As", "As", "As", "As", "Al", "Al", "Al", "Al", "Al", "Al", "Al", "As", "Al", "As", "As", "As", "Al", "Al", "Al", "As", "As", "As", "Al", "K", "K", "K", "As", "K", "As", "K", "K", "K", "K", "K", "K", "K", "K", "K"], "cartesian_positions_angstrom": [[-4.639, 4.461, -16.122], [-15.5, 4.366, -15.843], [-10.026, 4.535, -15.018], [-13.336, 1.164, -13.548], [-6.993, 1.542, -13.388], [-1.457, 1.669, -13.332], [-16.018, 4.568, -12.369], [-7.954, 4.401, -12.249], [-11.987, 4.314, -12.157], [-9.898, 3.324, -11.473], [-14.144, 3.536, -11.375], [-4.311, 3.837, -11.542], [-6.0, 1.445, -10.146], [-2.043, 1.539, -10.15], [-14.095, 1.471, -10.052], [-0.086, 5.689, -10.179], [-9.965, 1.405, -10.003], [-7.949, 5.6, -10.122], [-12.031, 5.736, -10.098], [-3.995, 0.499, -9.285], [-6.092, 2.781, -8.077], [-1.922, 2.816, -8.064], [-10.041, 2.849, -8.009], [-14.043, 2.863, -8.016], [-16.033, 4.314, -8.083], [-12.04, 4.302, -8.061], [-8.039, 4.267, -8.04], [-4.011, 4.156, -7.982], [-12.041, 0.0, -6.021], [-14.048, 1.419, -6.021], [-8.028, 0.0, -6.021], [-10.034, 1.419, -6.021], [-4.014, 0.0, -6.021], [-6.021, 1.419, -6.021], [0.0, 0.0, -6.021], [-2.007, 1.419, -6.021], [-10.034, 2.838, -4.014], [-12.041, 4.257, -4.014], [-6.021, 2.838, -4.014], [-8.028, 4.257, -4.014], [-2.007, 2.838, -4.014], [-4.014, 4.257, -4.014], [-14.048, 2.838, -4.014], [0.0, 4.257, -4.014], [-8.028, 0.0, -2.007], [-10.034, 1.419, -2.007], [-4.014, 0.0, -2.007], [-6.021, 1.419, -2.007], [0.0, 0.0, -2.007], [-2.007, 1.419, -2.007], [-12.041, 0.0, -2.007], [-14.048, 1.419, -2.007], [-6.021, 2.838, 0.0], [-8.028, 4.257, 0.0], [-2.007, 2.838, 0.0], [-4.014, 4.257, 0.0], [-14.048, 2.838, 0.0], [0.0, 4.257, 0.0], [-10.034, 2.838, 0.0], [-12.041, 4.257, 0.0], [-4.014, 0.0, 2.007], [-6.021, 1.419, 2.007], [0.0, 0.0, 2.007], [-2.007, 1.419, 2.007], [-12.041, 0.0, 2.007], [-14.048, 1.419, 2.007], [-8.028, 0.0, 2.007], [-10.034, 1.419, 2.007], [-2.007, 2.838, 4.014], [-4.014, 4.257, 4.014], [-14.048, 2.838, 4.014], [0.0, 4.257, 4.014], [-10.034, 2.838, 4.014], [-12.041, 4.257, 4.014], [-6.021, 2.838, 4.014], [-8.028, 4.257, 4.014], [0.0, 0.0, 6.021], [-2.007, 1.419, 6.021], [-12.041, 0.0, 6.021], [-14.048, 1.419, 6.021], [-8.028, 0.0, 6.021], [-10.034, 1.419, 6.021], [-4.014, 0.0, 6.021], [-6.021, 1.419, 6.021], [-4.024, 4.213, 7.905], [-8.018, 4.29, 8.052], [-0.039, 4.268, 8.061], [-12.034, 4.273, 8.065], [-14.063, 2.866, 8.0], [-2.041, 2.812, 8.021], [-6.023, 2.823, 8.032], [-10.017, 2.826, 8.111], [-4.062, 5.444, 9.994], [-7.94, 5.731, 10.083], [-0.146, 5.702, 10.085], [-14.102, 1.351, 9.974], [-11.999, 5.659, 10.133], [-2.166, 1.437, 10.068], [-5.893, 1.505, 10.095], [-10.0, 1.45, 10.218], [-14.234, 3.381, 11.253], [-2.593, 3.432, 11.528], [-5.464, 3.611, 11.534], [-7.788, 4.336, 12.048], [-0.234, 4.284, 12.145], [-12.185, 4.22, 12.136], [-9.871, 2.928, 12.29], [-2.645, 0.496, 13.261], [-14.223, 0.827, 13.399], [-6.771, 1.334, 13.359], [-4.051, 3.253, 13.567], [-10.141, 5.586, 13.89], [-9.616, 2.639, 14.746], [-1.237, 3.642, 15.415], [-6.731, 4.091, 15.437], [-12.504, 3.59, 15.78], [-9.404, 1.337, 17.711], [-4.11, 1.318, 17.574], [-15.116, 0.925, 18.286], [-11.985, 4.021, 20.529], [-6.679, 4.147, 20.576], [-1.937, 4.042, 20.675]]}}], "notes_on_the_results": {"notes": ["in cells 1 and 2 the two interfaces together are rich in the semiconductor's anions, as the search could choose among a face's endings and add atoms; a real contact with fewer to draw on could have another barrier", "in cell 1 none of the contact's atoms is clear of the semiconductor's, so the Fermi level is the reacted layer's, which needn't be a metal", "in 2 of its 3 cells the two crystals have mixed, so the interface isn't abrupt: the barrier there is that of the mixed layer found, and not of the contact's own crystal and face, and the interface energy includes the heat of that reaction, as far as this thin cell and short search let it go", "the search could add or remove atoms at the chemical potentials given, as if from a reservoir, and the interface energy includes what that gained; had the two crystals been their only source, with pure elements left over, the same cells would give 0.25 J/m², or less if those elements reacted in turn", "in cells 1 and 2 the thin contact has sheared, changed its structure or lost its order, as most atoms in its middle have left its crystal's sites, and the interface energy includes what that gained"]}, "run_times": ["structure search with the learned potential PET-MAD, 3 runs (65 to 129 atoms): 420 to 523 s each on 16 vCPUs (AMD EPYC).", "r²SCAN relaxation in our DFT code, 3 runs (65 to 129 atoms): 57 to 347 s each on 16 vCPUs (AMD EPYC, Intel Xeon).", "r²SCAN single point in our DFT code (65 atoms): 195 s on 16 vCPUs (AMD EPYC).", "r²SCAN single point in our DFT code, 2 runs (122 to 129 atoms): 99 to 143 s each on 16 vCPUs (AMD EPYC)."]}